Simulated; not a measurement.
{"formula": "TiRh4Pt4", "space_group": "Cm", "property": "orbital make-up of the electronic states", "method": {"name": "r²SCAN, with Löwdin's projections of the states", "program": "our DFT code", "known_error": "In our tests on 61 crystals, our DFT code and VASP agreed within 0.05 eV on a centre and 1 point on a share nine times in ten, but another choice of orbitals often changes a share by 10 to 60% of itself, and typically moves a centre by 0.1 eV, or by 0.3 for an early metal's d and 0.7 for a metal's p."}, "notes": ["Our DFT code projects the states on free atoms' orbitals, made orthogonal by Löwdin's method, and our own script averages over energy, so counts and shares are approximate.", "A shell's centre is the mean energy of the middle 80% of its filled states, over all its element's atoms, and its marks are the means around their 10% and 90% points. Its count includes its share of the bonds, so a formally empty shell has one too.", "Energies are from the Fermi level, and states are counted down to −12 eV, or −17 for Ti 3d. A shell may have gaps between its marks, so its centre is a mean and needn't be a level. Weight in a distant band can pull a mark far out, and the centre too.", "Densities of states are of both spins, and are converged to about 5%, except beside narrow peaks and in dips. Those at the Fermi level are averaged over about 0.1 eV, so beside a steep edge they take in its tail.", "The rest of the states lies in shells that aren't named, such as most elements' outer s, or in no orbital, as between the atoms. Most metals' empty p shells aren't projected on, so their neighbours' counts and shares take in part of that weight.", "These states are calculated without spin–orbit coupling, which would split Pt 5d."], "structure": {"cell": {"a": 8.679, "b": 3.867, "c": 8.198, "beta": 108.34}, "sites": [["Ti", "2a", 0, 0, 0], ["Rh", "2a", 0.0012, 0, 0.3282], ["Rh", "2a", 0.3351, 0, 0.4468], ["Rh", "2a", 0.6588, 0, 0.5462], ["Rh", "2a", 0.6637, 0, 0.8831], ["Pt", "2a", 0.3314, 0, 0.1088], ["Pt", "2a", 0.3345, 0, 0.7787], ["Pt", "2a", 0.6636, 0, 0.2194], ["Pt", "2a", 0.9984, 0, 0.6677]], "relaxed_in": "r²SCAN", "starting_structure": "a calculated one from the Alexandria database"}, "values": {"filled_shells": {"Ti 3d": {"electrons_per_atom": 2.7, "centre_eV": -2.64, "lower_mark_eV": -5.8, "upper_mark_eV": -0.5}, "Rh 4d": {"electrons_per_atom": 8.2, "centre_eV": -2.75, "lower_mark_eV": -5.6, "upper_mark_eV": -0.6}, "Pt 5d": {"electrons_per_atom": 8.9, "centre_eV": -3.82, "lower_mark_eV": -5.9, "upper_mark_eV": -1.1}}, "states_at_the_fermi_level_per_eV_per_atom": 1.02, "mean_states_per_eV_per_atom_in_ranges_from_the_fermi_level": {"−1.5 to 0 eV": 1.19, "−0.3 to 0 eV": 1.11, "0 to 0.3 eV": 1.03, "0 to 1.5 eV": 0.75}, "shares_at_the_fermi_level_percent": {"Rh 4d": 55, "Pt 5d": 35, "Ti 3d": 4, "the rest": 6}, "states_at_the_fermi_level_per_eV_per_atom_of_its_element": {"Ti 3d": 0.37, "Rh 4d": 1.26, "Pt 5d": 0.81}}, "ground_state": {"method": "r²SCAN", "program": "our DFT code", "energy_above_hull_meV_per_atom": 39, "magnetic_order": "none"}, "notes_on_the_results": {"notes": ["Within 1.5 eV of the Fermi level the density of states, per eV and atom and averaged over about 0.1 eV, is highest (1.37) at −0.60 eV. Within 1.5 eV of the Fermi level it is lowest (0.54) at +0.85 eV."]}, "run_times": {"this_property": ["Our DFT code, r²SCAN single point with density of states (9 atoms, 500 k-points, 3,249-point k-mesh for the density of states): 79 s on 16 vCPUs (AMD EPYC)."]}}